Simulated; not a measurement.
{"formula": "LaRhZn", "space_group": "P-62m", "property": "relaxed structure and formation energy", "method": {"name": "r²SCAN", "program": "dft", "known_error": "On alloys and other crystals with few anions or none in our tests, it missed measured formation enthalpies by 0.05 eV per atom and volumes by 1.5% on average. Its competing phases and elements may have used any of our builds. Put on one zero, their energies agreed within 0.13 meV per atom in nine of ten, but about one magnetic run in fifty ended in another state."}, "notes": ["A learned potential took the relaxation's first steps, and DFT finished it. No distortion of lower symmetry was looked for, except any that an order of spins or orbitals brings, so the crystal may be unstable against one.", "The hull is built from a list of measured and predicted phases of these elements, in the same method. Most of those were relaxed by a learned potential and then loosely by DFT, which in a few left the potential's cell as it was.", "In our tests the cohesive energies of 22 transition metals missed by 0.4 eV per atom on average, and a compound carries its elements' errors in proportion.", "The states at the Fermi level are averaged over about 0.1 eV.", "A label such as Rh1 counts that element's sites, in the structure's order.", "The formation energy is relative to double hcp La, fcc Rh and hcp Zn."], "structure": {"cell": {"a": 7.274, "c": 4.06}, "sites": [["La", "3f", 0.4169, 0, 0], ["Rh", "1a", 0, 0, 0], ["Rh", "2d", "1/3", "2/3", 0.5], ["Zn", "3g", 0.7712, 0, 0.5]], "relaxed_in": "r²SCAN", "before_relaxation": {"source": "a calculated one from the Alexandria database", "space_group": "P-62m", "cell": {"a": 7.322, "c": 4.077}, "sites": [["La", "3f", 0.4124, 0, 0], ["Rh", "1a", 0, 0, 0], ["Rh", "2d", "1/3", "2/3", 0.5], ["Zn", "3g", 0.7645, 0, 0.5]]}}, "values": {"formation_energy_eV_per_atom": -0.682, "energy_above_hull_meV_per_atom": 22, "cohesive_energy_eV_per_atom": 4.3, "band_gap_eV": 0.0, "states_at_fermi_level_per_eV_per_atom": 0.45, "unenhanced_sommerfeld_coefficient_mJ_per_K2_per_mol_of_atoms": 1.07, "density_g_per_cm3": 8.23, "volume_Å3_per_atom": 20.67, "magnetic_order": "none", "dimensions_of_bonding": 3, "is_polar": false, "nearest_neighbours_Å": {"Rh–Zn": 2.63, "La–Rh": 2.98}, "neighbours": {"La": "5 Rh (4 at 2.98 and 1 at 3.03 Å), 6 Zn (2 at 3.28 and 4 at 3.32 Å) and 4 La at 3.78 Å", "Rh1": "6 Zn at 2.63 Å and 3 La at 3.03 Å", "Rh2": "3 Zn at 2.88 Å and 6 La at 2.98 Å", "Zn": "4 Rh (2 at 2.63 and 2 at 2.88 Å), 2 Zn at 2.88 Å and 6 La (2 at 3.28 and 4 at 3.32 Å)"}, "lowest_mixture_of_other_formulas": [{"formula": "LaRhZn2", "space_group": "Pnma", "share_of_atoms": 0.667, "formation_energy_eV_per_atom": -0.626, "structure_is_from": "our own calculations"}, {"formula": "LaRh", "space_group": "P6_3/mmc", "share_of_atoms": 0.333, "formation_energy_eV_per_atom": -0.812, "structure_is_from": "Alexandria"}], "energy_above_that_mixture_meV_per_atom": 6}, "notes_on_the_results": {"notes": ["The crystal lies 22 meV per atom above another structure of this formula, one from the Materials Project in space group Pnma. That structure has a formation energy of −0.704 eV per atom and 20.6 Å³ per atom, and is listed with 24 atoms in its primitive cell. On its own mesh of k-points, that structure's gap is zero in r²SCAN.", "No lower state came from starting with parallel or opposed spins."]}, "run_times": {"relaxation_and_ground_state": ["The learned potential PET-MAD, first guess at the structure, which DFT may not use (9 atoms): 10 s on 4 vCPUs (AMD EPYC).", "r²SCAN single point, 11 runs: from 11 s (9 atoms, 250 k-points, light settings) to 47 s (18 atoms, 5×5×5 k-mesh, spin-polarised, light settings) on 4 vCPUs (AMD EPYC), summing to 3.9 min.", "r²SCAN single point, 3 runs (18 atoms, spin-polarised, light settings): from 30 s (162 k-points) to 31 s (180 k-points) on 16 vCPUs (AMD EPYC), summing to 91 s.", "r²SCAN relaxation (9 atoms, 243 k-points, 6 steps): 42 s on 4 vCPUs (AMD EPYC).", "r²SCAN relaxation (9 atoms, 588 k-points, 4 steps): 13 s on 16 vCPUs (AMD EPYC).", "r²SCAN single point with band energies (9 atoms, 360 k-points, bands at 120 k-points): 13 s on 16 vCPUs (AMD EPYC).", "Together these used 50 vCPU-minutes."]}}